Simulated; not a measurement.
{"formula": "Cu2TiAl", "space_group": "P6_3/mmc", "property": "plasma frequency and Fermi velocity", "method": {"name": "r²SCAN", "program": "The DFT code and BoltzTraP2 26.3.1", "known_error": "In our tests on 28 metals, its plasma frequencies missed the measured ones by 13% in the median and were mostly too high, most of all in the magnets Fe and FeSn, at 1.7 and 2.6 times the measured."}, "notes": ["BoltzTraP2 interpolated the bands from 364 irreducible k-points. The sums over the Fermi surface are at 300 K, without spin–orbit coupling. The plasma frequency is Drude's, unscreened. All electrons are taken to have one mean free path λ, which isn't calculated. Correlations that make electrons heavier are left out."], "structure": {"cell": {"a": 4.105, "c": 7.594}, "sites": [["Cu", "4f", "1/3", "2/3", 0.5888], ["Ti", "2c", "1/3", "2/3", 0.25], ["Al", "2a", 0, 0, 0]], "relaxed_in": "r²SCAN", "starting_structure": "a calculated one from the Open Quantum Materials Database"}, "values": {"plasma_frequency_eV": 3.27, "rms_fermi_velocity_1e5_m_per_s": 3.84, "resistivity_times_mean_free_path_1e-16_ohm_m2": 18.2, "lowest_plasma_frequency_eV": 3.05, "highest_plasma_frequency_eV": 3.66, "resistivity_times_mean_free_path_along_best_axis_1e-16_ohm_m2": 13.9, "resistivity_times_mean_free_path_along_worst_axis_1e-16_ohm_m2": 21.5}, "ground_state": {"method": "r²SCAN", "program": "dft", "energy_above_hull_meV_per_atom": 57, "magnetic_order": "none"}, "notes_on_the_results": {"notes": ["The plasma frequency is 3.05 eV in the ab plane and 3.66 along c, with a root mean square of 3.27. On their own k-mesh, these sums have 0.38 states per eV and atom at the Fermi level.", "The resistivity times λ is 21.5 × 10⁻¹⁶ Ω m² in the ab plane and 13.9 along c, with a harmonic mean of 18.2.", "The remaining notes are on the crystal's structure and ground state.", "The crystal lies 57 meV per atom above another structure of this formula, a measured one (COD 1541231) in space group Fm-3m."]}, "run_times": {"this_property": ["r²SCAN single point with band energies, 2 runs (8 atoms, 600 k-points): 19 s (bands at 64 k-points) and 23 s (bands at 150 k-points) on 4 vCPUs (Intel Xeon).", "r²SCAN single point with band energies, 3 runs (8 atoms, 600 k-points): from 7 s (bands at 364 k-points) to 11 s (bands at 320 k-points) on 16 vCPUs, summing to 28 s.", "BoltzTraP2, band interpolation and Boltzmann transport, 3 runs (8 atoms, 7 bands): from 5 s (64 irreducible k-points) to 5 s (364 irreducible k-points) on 4 vCPUs (AMD EPYC), summing to 15 s.", "Together these used 11 vCPU-minutes."]}}